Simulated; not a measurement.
{"formula": "SrZn2As2", "space_group": "P-3m1", "property": "band gap", "method": {"name": "HSE06, without phonons or spin–orbit coupling, but for the values that name the coupling", "program": "dft", "known_error": "In our tests on 150 semiconductors to which it gave 1 to 4 eV, HSE06 missed the measured gap by 0.3 eV on average, and was up to about 1 eV too narrow in ionic ones."}, "notes": ["In our tests on 16 gaps under 4 eV, HSE06 with the coupling was 0.2 eV narrower than measured on average, and it can be 1 eV narrower in an ionic crystal."], "caution": "The crystal's structure or ground state is in some doubt; see the notes after the results.", "values": {"band_gap_eV": 1.15, "gap_type": "direct", "valence_top_at": "Γ", "conduction_bottom_at": "Γ", "least_direct_gap_eV": 1.15, "band_gap_with_spin_orbit_eV": 1.06}, "structure": {"cell": {"a": 4.214, "c": 7.271}, "sites": [["Sr", "1a", 0, 0, 0], ["Zn", "2d", "1/3", "2/3", 0.3714], ["As", "2d", "1/3", "2/3", 0.7278]], "relaxed_in": "r²SCAN", "starting_structure": "a calculated one from the Materials Project"}, "ground_state": {"method": "r²SCAN", "program": "dft", "energy_above_hull_meV_per_atom": 0, "band_gap_eV": 0.72, "magnetic_order": "none"}, "notes_on_the_results": {"notes": ["The gap with spin–orbit coupling is HSE06's, less the 0.09 eV that the coupling takes from the gap in r²SCAN on this structure.", "The remaining notes are on the crystal's structure and ground state.", "Learned potentials relaxed some other structures of this formula and put them higher, and DFT didn't calculate them, so one may still be lower."]}, "run_times": {"this_property": ["HSE06 single point with band energies (5 atoms, 196 k-points, bands at 2 k-points): 19 s on 16 vCPUs (AMD EPYC).", "r²SCAN+SOC single point with band energies (5 atoms, 196 k-points, with a search for the band edges): 19 s on 16 vCPUs (AMD EPYC).", "Together these used 10 vCPU-minutes.", "Of these, the runs added for a study of the band edges with spin–orbit coupling used 5.1 vCPU-minutes."]}}